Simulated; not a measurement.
{"property": "capture of carriers at a defect's level", "host": "Hf₀.₅Zr₀.₅O₂ in hafnia's polar orthorhombic form, with Hf and Zr in alternate (001) planes", "formula": "HfZrO4", "space_group": "Pc", "defect": "F on a site of O", "symbol": "F_O", "level": "(+1/0)", "lies_on": "site 1 of O's 4 kinds (1 Hf and 2 Zr at a mean 2.11 Å in the crystal)", "series": ["Capture at the levels of F_O in Hf₀.₅Zr₀.₅O₂ in hafnia's polar orthorhombic form, with Hf and Zr in alternate (001) planes", "Capture at the (+1/0) level of F_O in Hf₀.₅Zr₀.₅O₂ in hafnia's polar orthorhombic form, with Hf and Zr in alternate (001) planes, alone and with a neighbouring defect", "Capture at the (+1/0) level of defects on a site of O in Hf₀.₅Zr₀.₅O₂ in hafnia's polar orthorhombic form, with Hf and Zr in alternate (001) planes", "Capture at the (+1/0) level of F on an anion's site, in several hosts"], "method": "Every value is calculated by DFT, and not measured, in our plane-wave PAW DFT code. Each is under its method's name: the screened hybrid HSE06; DD-r²SCAN, which is r²SCAN with a share of 1/ε∞ = 0.205 of unscreened exact exchange; the middle-range hybrid HISS; or plain r²SCAN, whose gap is too narrow. The cell has 144 sites, on r²SCAN's lattice, with one mean-value k-point and smooth cutoffs centred on 510 eV (HSE06 and HISS) and 570 eV (DD-r²SCAN and r²SCAN). Each charge's start came from a search of many sites, shapes and spins in r²SCAN and HSE06, on an earlier build. HSE06 relaxed those starts. To find two states that a downhill path joins, one charge's structure is then given the other charge and relaxed. Each method relaxed both states at those spins, and followed each along the line through the minima, with closed shells kept unpolarised. Lower electronic states were searched for at both minima's structures, and not at the other points. The points take a looser SCF tolerance than the default, which moved a test's energy by under 0.2 meV. Where the carrier leaves its orbital on the defect, the difference of the two curves is extended as a straight line. Levels have Kumagai and Oba's correction (Phys. Rev. B 89, 195205), and count from that method's own band edges. The ions beyond the cell are added, as a second vibration that a point charge displaces, to the relaxation energies, Huang–Rhys factors, light, barriers and cross-sections. Cross-sections follow Alkauskas, Yan and Van de Walle (Phys. Rev. B 90, 075202), on each method's anharmonic curves. All take HSE06's electron–phonon coupling with the bands within 26 meV of the edge, uncorrected for the cell's charge, and a point charge's Sommerfeld factor at HSE06's harmonic mean mass. That analysis is by our own code. There is no spin–orbit coupling, dispersion term, vibrational entropy or narrowing of the gap by vibrations.", "lab_check": {"result": "This kind missed most of the marks that were set before it was compared with measurements. Only its levels passed. The figures are HSE06's, mostly for Si, Ge and GaN, and no gate oxide or silicon nitride was checked.", "levels": "Passed in HSE06 and DD-r²SCAN, and missed in the other two. 55 of 57 were found, and missed by 0.13 eV on average (10% of the gap), and by up to 0.67. DD-r²SCAN's missed by 0.13, HISS's by 0.18 and r²SCAN's by 0.28. Differences within a host missed by 0.14 eV, which is 90% of their mean size, though those over 0.2 eV had the right sign in 93% of pairs. The only three in oxides (Ga₂O₃ and ZnO) were all about 0.4 eV too shallow (34 to 71% of their depth). HSE06's gaps of GaN and AlN are 8% too narrow, and the other hybrids' 5 to 16% too wide. Oxides' gaps may be further off.", "relaxation_energies": "Missed. 20 were too large by 0.17 eV on average (53% of the measured mean), as an offset and not a factor, and the other hybrids' were larger still. In GaN about 0.07 eV of that comes from how the measured ones are defined. Changes within a host were good to 28%, and those over 0.1 eV had the right sign in 96% of pairs. Ten phonon energies were 37% too low, largely as they leave out the ions beyond the cell.", "light": "Missed. All 16 energies were too low, by 0.45 eV on average (17%; DD-r²SCAN's missed by 12% and HISS's by 11%) and by up to 1.3 in ZnO, though changes over 0.2 eV within a host all had the right sign. Ten widths in GaN were within 11% on average, but their order was unreliable.", "cross_sections": "Missed badly. 30 of 44 got a value. The 16 that release under three times their relaxation energy were off by a median factor of 10, and by up to 10⁵. The other 14 were off by a median factor of about 6,000, and by up to 10¹⁰ or more, nearly all too low, as were all 7 at attractive centres.", "barriers": "Missed. The cross-sections' own had a value for only 11, which missed by 0.02 eV on average, or as much as their size. Of the 16 classical barriers on the curves, 8 were under 0.1 eV, and the rest were 0.12 to 2.3 eV. So a high barrier or a small cross-section here doesn't show that the real capture is slow."}, "known_error": "A random sample, of 69 levels of 25 defects, was repeated in HSE06 in a cell about twice as large, at one k-point. In gaps over 2 eV the levels moved by 0.3% of the gap on average, the relaxation energies by 1.5% of their mean and the barriers by 5% of theirs. In narrower gaps those were 1.3%, 7% and 27%, the last mostly in a few cases. Cross-sections typically moved under twofold, but at worst by over 10⁵ (in Ge). By the later, fuller set of those repeats, about one in nine distances between the minima, and one in seven Huang–Rhys factors, moved by 10% or more. Searching 26 crossings in all coordinates changed their barriers by about 20% of their mean, and lowered 5 by over 0.1 eV. In a small cell, VASP's HSE06 repeated 172 sums of the two relaxation energies to 0.3% of their mean in the wider gaps, and to 0.5% in the narrower. In one more it ended in another electronic state, and was 55% higher. A barrier that rests on an extended curve is rough. Searching 61 defects again, with three times the random moves, found a lower state at 7 of their 183 stable charges (4%).", "definitions": "Q is the mass-weighted distance along the straight line from the higher charge's minimum (x = 0) to the lower's (x = 1). A charge's relaxation energy is its energy at the other's structure above its own minimum. Its phonon energy is from the cell's curvature along Q about that minimum, and its Huang–Rhys factor counts the phonons in its relaxation. A barrier on the curves is the least classical energy at which the two states meet, with the carrier at its band's edge. Tunnelling or a crossing off the line can make a real activation energy far lower, and a repulsive centre's field adds to it. Marcus's is (released − λ)²/4λ, for the mean relaxation energy λ, where the two are within twofold. A capture is inverted if it releases more than the final charge's relaxation energy. Light's energies are vertical ones, between the level and that band's edge. They're given where they lie in the gap and both charges keep the carrier on the defect, and don't show that it glows. A width is at half height, for a Gaussian. It takes one vibration along the line for all those in the cell, and so is narrower than they would give wherever soft and stiff ones both take part. A cross-section is for direct capture by many phonons alone, into one final structure, and is the coefficient over √(3kT/m), with the density-of-states mass. It leaves out capture through excited or hydrogen-like states, other vibrations, Auger capture and light, so a real one can be far larger. The carrier is taken to be in its band, though many oxides trap holes by themselves. A host's atom between the sites, with an empty site beside it, has sometimes just swung aside by about 1 Å, with its bonds whole. A small v is a vacancy.", "notes_with_values_in_HSE06_unless_they_name_another_method": ["In this host HSE06 traps a hole with no defect, about 0.35 eV from its band's edge. So a defect binds one only by as much as its level is deeper than that.", "Some of these results are doubtful; see the notes after them."], "band_gap_eV": {"HSE06": 5.62, "DD-r²SCAN": 6.33, "HISS": 6.49, "r²SCAN": 4.47}, "level_above_valence_band_eV": {"HSE06": 5.25, "DD-r²SCAN": 5.64, "HISS": 5.91, "r²SCAN": 4.41}, "distance_between_the_minima_u½Å": {"HSE06": 1.95, "DD-r²SCAN": 1.86, "HISS": 1.63, "r²SCAN": 1.57}, "longest_move_of_an_atom_Å": {"HSE06": 0.19, "DD-r²SCAN": 0.18, "HISS": 0.15, "r²SCAN": 0.15}, "part_of_each_relaxation_energy_from_ions_beyond_the_cell_eV": 0.29, "states": [{"charge": 1, "net_spin_μB": 0, "structure_in_HSE06": "One F lies on a 3-fold site of O, with 2 Zr at 2.15 to 2.32 Å, 1 Hf at 2.26 Å and 6 O at 2.48 to 2.78 Å.", "relaxation_energy_eV": {"HSE06": 1.02, "DD-r²SCAN": 1.04, "HISS": 1.05, "r²SCAN": 0.75}, "phonon_energy_meV": {"HSE06": 40, "DD-r²SCAN": 43, "HISS": 50, "r²SCAN": 40}, "Huang_Rhys_factor": {"HSE06": 22.0, "DD-r²SCAN": 21.0, "HISS": 19.0, "r²SCAN": 15.0}}, {"charge": 0, "net_spin_μB": 1, "structure_in_HSE06": "One F lies on a 3-fold site of O, with 2 Zr at 2.20 to 2.30 Å, 1 Hf at 2.23 Å and 7 O at 2.47 to 2.85 Å.", "relaxation_is_a_rough_one_from_an_extended_curve_in": "HSE06, DD-r²SCAN, HISS and r²SCAN", "relaxation_energy_eV": {"HSE06": 0.81, "DD-r²SCAN": 0.87, "HISS": 0.88, "r²SCAN": 0.59}, "phonon_energy_meV": {"HSE06": 36, "DD-r²SCAN": 39, "HISS": 46, "r²SCAN": 26}, "Huang_Rhys_factor": {"HSE06": 18.0, "DD-r²SCAN": 19.0, "HISS": 16.0, "r²SCAN": 15.0}}], "electron_capture": {"reaction": "F_O(+1) + e⁻ → F_O(0)", "centre": "attractive", "energy_released_eV": {"HSE06": 0.37, "DD-r²SCAN": 0.69, "HISS": 0.58, "r²SCAN": 0.06}, "barrier_rests_on_an_extended_curve_in": "HSE06, DD-r²SCAN, HISS and r²SCAN", "barrier_on_the_curves_eV": {"HSE06": 0.06, "DD-r²SCAN": 0.01, "HISS": 0.03}, "Marcus's_barrier_eV": {"HSE06": 0.08, "DD-r²SCAN": 0.02, "HISS": 0.04, "r²SCAN": 0.14}, "absorbed_light_that_frees_the_carrier_eV": {"HSE06": 1.39, "DD-r²SCAN": 1.73, "HISS": 1.63, "r²SCAN": 0.81}, "doubts_on_the_cross_section": "A value over 2.4e-14 cm² passes what s-wave scattering allows at 300 K, so it only shows that the capture is very fast.", "direct_multiphonon_cross_section_at_300_K_cm²": {"HSE06": 4.3e-14, "DD-r²SCAN": 2.5e-13, "HISS": 1.1e-13, "r²SCAN": 3e-15}, "its_range_among_the_hybrids_in_decades": 0.8, "in_HSE06": {"coupling_eV_per_u½Å": 0.063, "coupling_taken_at": "F_O(0)", "Sommerfeld_factor_at_300_K": 9.2, "coefficient_at_300_K_cm³_per_s": 3.7e-07, "cross_section_cm²": {"150 K": 5.7e-14, "450 K": 3.9e-14}, "its_activation_energy_near_300_K_eV": -0.01}}, "hole_capture": {"reaction": "F_O(0) + h⁺ → F_O(+1)", "centre": "neutral", "energy_released_eV": {"HSE06": 5.25, "DD-r²SCAN": 5.64, "HISS": 5.91, "r²SCAN": 4.41}, "barrier_on_the_curves_eV": {"HSE06": "over 2.5", "DD-r²SCAN": "over 2.5", "HISS": "over 2.5", "r²SCAN": "over 2.5"}, "Marcus's_barrier_eV": {"HSE06": "over 2.5", "DD-r²SCAN": "over 2.5", "HISS": "over 2.5", "r²SCAN": "over 2.5"}, "emitted_light_eV": {"HSE06": 4.23, "DD-r²SCAN": 4.61, "HISS": 4.86, "r²SCAN": 3.65}, "its_width_at_0_K_eV": {"HSE06": 0.56, "DD-r²SCAN": 0.57, "HISS": 0.59, "r²SCAN": 0.54}, "doubts_on_the_cross_section": "In HSE06 the capture releases over three times its relaxation energy, where one vibration gives far too little, and other routes usually take over.", "direct_multiphonon_cross_section_at_300_K_cm²": {"HSE06": "under 1e-24", "DD-r²SCAN": "under 1e-24", "HISS": "under 1e-24", "r²SCAN": "under 1e-24"}, "in_HSE06": {"coupling_eV_per_u½Å": 0.011, "coupling_taken_at": "F_O(0)", "Sommerfeld_factor_at_300_K": 1.0}}, "agreement_between_methods": {"the_level_lies": {"in the gap's upper half": "HSE06, DD-r²SCAN, HISS and r²SCAN"}, "the_lower_barrier_on_the_curves_is": {"the electron's": "HSE06, DD-r²SCAN, HISS and r²SCAN"}, "the_electron's_capture_is": {"not inverted": "HSE06, DD-r²SCAN, HISS and r²SCAN"}, "the_hole's_capture_is": {"inverted": "HSE06, DD-r²SCAN, HISS and r²SCAN"}, "range_of_λ_among_the_hybrids_as_percent_of_its_mean": 6}, "atoms_in_HSE06": {"orbital_that_takes_the_carrier": "By Löwdin's projections at x = 0.5 and one k-point, which can make like atoms differ, it has 49% on Zr1 (mostly d), 11% on Zr4 (mostly d) and 5% on Hf2 (mostly d), and 8% on the half of the atoms that is furthest from the defect.", "bonds_and_near_distances_that_change_most_Å_from_+1_to_0": ["O6–Hf3 2.284 → 2.136", "Zr1–O4 2.247 → 2.393", "Zr1–O5 2.091 → 2.166", "O6–Zr1 2.117 → 2.181", "Zr1–O2 2.144 → 2.205", "Zr1–F1 2.149 → 2.202"], "columns": "atom | place at x = 0, in Å from the defect's middle | move to x = 1, in Å | moments at x = 0 and 1, in μB | Bader charges likewise", "nearest_atoms": ["F1 | 0.00 0.00 0.00 | 0.00 0.01 -0.01 | 0.00 0.01 | -0.82 -0.83", "Zr1 | -0.90 -1.79 0.78 | -0.08 0.01 0.05 | 0.00 0.49 | 2.76 2.40", "Hf1 | -0.52 1.09 -1.91 | -0.01 -0.01 0.01 | 0.00 0.00 | 2.79 2.79", "Zr2 | 1.90 1.07 0.77 | -0.01 -0.01 0.00 | 0.00 0.00 | 2.74 2.74", "O1 | 0.78 2.29 -0.56 | 0.00 0.00 0.01 | 0.00 0.00 | -1.39 -1.39", "O2 | -2.55 -0.67 0.00 | -0.01 0.10 -0.11 | 0.00 0.03 | -1.37 -1.37", "O3 | 2.62 -0.64 -0.02 | 0.00 -0.01 0.01 | 0.00 0.00 | -1.36 -1.36", "O4 | 0.72 -2.63 -0.53 | 0.02 -0.05 -0.03 | 0.00 0.01 | -1.39 -1.39", "O5 | 0.53 -2.68 2.02 | 0.05 0.00 0.01 | 0.00 0.02 | -1.38 -1.39", "Zr3 | -3.46 1.01 0.74 | 0.00 0.01 -0.01 | 0.00 0.02 | 2.75 2.73", "O6 | -2.09 -3.04 2.00 | 0.05 -0.15 0.11 | 0.00 0.05 | -1.38 -1.42", "Hf2 | -3.14 -1.67 3.29 | 0.02 -0.02 -0.02 | 0.00 0.09 | 2.79 2.73", "Hf3 | -0.49 -4.04 3.29 | 0.02 0.00 0.00 | 0.00 0.03 | 2.78 2.77", "Zr4 | -3.48 -4.06 0.73 | 0.02 0.06 0.01 | 0.00 0.10 | 2.74 2.69"]}, "curves_in_HSE06": {"columns": "x | Q in u½Å | the cell's energy in eV above its own minimum, of F_O(+1) | of F_O(0). Brackets mark a point that the curve leaves out, as one charge's electrons are changing their state there or before it, and a dash one that wasn't obtained.", "points": ["-1.86 | -3.62 | 2.611 | (2.772)", "-1.37 | -2.68 | 1.406 | (1.600)", "-0.90 | -1.76 | 0.603 | (0.825)", "-0.44 | -0.85 | 0.141 | (0.384)", "0.00 | 0.00 | 0.000 | (0.242)", "0.25 | 0.49 | 0.046 | (0.219)", "0.50 | 0.98 | 0.183 | 0.126", "0.75 | 1.46 | 0.411 | 0.035", "1.00 | 1.95 | 0.730 | 0.000", "1.51 | 2.94 | 1.664 | 0.167", "1.96 | 3.81 | 2.796 | 0.615", "2.42 | 4.72 | 4.291 | 1.409", "2.90 | 5.66 | 6.182 | 2.607"]}, "host_crystal": {"primitive_cell_Å": ["0.0000 5.0511 0.0000", "-0.0077 0.0000 5.0781", "5.2654 0.0000 -0.0080"], "supercell_matrix": [[-2, 1, -1], [1, -2, -1], [-1, -2, 1]], "nearest_image_Å": 12.5, "means_over_directions_in_r²SCAN": {"optical_permittivity": 4.88, "static_permittivity": 23.6, "mean_longitudinal_optical_phonon_meV": 83}, "masses_of_one_band_and_valley_in_HSE06": {"electron": {"density_of_states": 1.8, "harmonic_mean": 1.8}, "hole": {"density_of_states": 2.5, "harmonic_mean": 1.7}}}, "notes_on_the_results": {"notes_with_values_in_HSE06_unless_they_name_another_method": ["This F_O(+1) lies 0.02 eV above the lowest that was found at that charge, which lies on site 2 of O's 4 kinds (2 Hf and 1 Zr at a mean 2.11 Å in the crystal). The level between the two charges' lowest states, which needs a change of site, is at 5.27 eV from the valence band's edge.", "In DD-r²SCAN the carrier changes its orbital on the defect between the minima. The curves keep to one orbital, so barriers beyond that change are less sure."]}, "run_times": ["HSE06 relaxation and search for lower electronic states in our DFT code, 3 runs (144 atoms): 29 to 51 s each on one H100.", "HSE06 in our DFT code: both charges' relaxations, the points of both curves, and the searches for lower electronic states (144 atoms): 247 s on one H100.", "HSE06 relaxation of the perfect supercell, and band edges in the primitive cell, in our DFT code (144 atoms): 24 s on one H200.", "HSE06 electron–phonon couplings with the band edges in our DFT code (144 atoms): 113 s on one H100.", "DD-r²SCAN in our DFT code: both charges' relaxations, the points of both curves, and the searches for lower electronic states (144 atoms): 343 s on one H100.", "DD-r²SCAN relaxation of the perfect supercell, and band edges in the primitive cell, in our DFT code (144 atoms): 31 s on one H200.", "HISS in our DFT code: both charges' relaxations, the points of both curves, and the searches for lower electronic states (144 atoms): 316 s on one H100.", "HISS relaxation of the perfect supercell, and band edges in the primitive cell, in our DFT code (144 atoms): 34 s on one H200.", "r²SCAN in our DFT code: both charges' relaxations, the points of both curves, and the searches for lower electronic states (144 atoms): 1,217 s on 32 vCPUs (AMD EPYC 9755).", "r²SCAN relaxation of the perfect supercell, and band edges in the primitive cell, in our DFT code (144 atoms): 30 s on 32 vCPUs (AMD EPYC)."]}